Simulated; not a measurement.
{"material": "Ru(0001) on YVO₄(100) (zircon structure)", "family": "metal films on oxides and halides", "design": {"metal": "Ru(0001)", "substrate": "YVO4(100)"}, "interface": "Ru(0001) on YVO₄(100) (zircon structure)", "metal_structure": "hcp", "model": "A clean film on a clean face, at 0 K. It is strained to a common cell with at least six of its atoms to a layer, and never to a smaller one or a multiple of that, even where the two lattices match, so it usually meets the face at many different sites. The work of adhesion is the work to part them, or twice the metal's surface energy if that is less. The contact angle follows from it by the Young–Dupré equation.", "method": "r²SCAN+rVV10 with PAW at 450 eV, in the DFT code. The learned potential PET-MAD searched for the face's reconstruction and the film's placing, and DFT relaxed the lowest that it found, with the ceramic's lower half held and the film's outer layers rigid. There is no dipole correction. Each material's crystal and surface energy, and an insulator's band edges, were calculated once beforehand, and aren't among this design's timed runs.", "check_against_measurements": {"summary": "The work of adhesion was compared with published wetting, mostly read at second hand (Harding 1970, Ogino 1973, Li 1992, Gladkikh 2015, and others). Nearly all is of liquid drops, whose works were divided by 0.78, the median ratio of the liquids' measured tensions to the calculated surface energies. On 46 pairs, changes were 0.73 J/m² off, against 0.84 for predicting none, but changes of substrate alone were no better than predicting none, and Fe, Co and Ni on silica came out about 1 J/m² too low. So the least change is supported only for a change of metal. A single contact angle, fitted to all pairs, does better, at 0.60. Pairs that reacted in the laboratory were left out, though some are allowed here, such as Ti on MgO. The angle was not scored, and the height and the barrier are unchecked. Three pairs that were found later, on Y₂O₃ and BaTiO₃, were missed by 0.4 to 0.6 J/m², and leave those figures nearly as they are. Only 16 of the listed crystals were compared, so the rest are unchecked, as are films of Sb, Bi and compounds.", "properties": {"work of adhesion": {"bar": "missed, with an error in a change of 0.73 J/m² where at most 0.45 was allowed, and 73% of signs right where 80% were needed", "least_change_taken_as_resolved": "0.8 J/m²"}}, "failed": {"a work of adhesion's change between two substrates": "an error in a change of 0.68 J/m², against a bar of 0.45 and 0.60 for predicting no change"}}, "warnings": ["A barrier below about 1 eV may be no barrier at all, since r²SCAN's Fermi level stops near its own conduction edge, which lies up to 0.8 eV below HSE06's.", "There is no Hubbard U, and no spin unless the metal is a magnet, so electrons that pass to the oxide's cations are poorly described."], "work_of_adhesion_J_per_m2": 1.1, "work_to_part_J_per_m2": 1.1, "work_to_part_before_sides_relax_J_per_m2": 1.28, "work_to_part_by_PET_MAD_J_per_m2": 0.63, "contact_angle_degrees": 131, "metal_surface_energy_J_per_m2": 3.24, "ceramic_surface_energy_mean_of_both_faces_J_per_m2": 0.79, "first_layer_above_highest_ceramic_atom_angstrom": 1.96, "first_layer_to_nearest_ceramic_atom": {"Ru–O": {"least_angstrom": 2.05, "mean_angstrom": 2.84}, "Ru–Y": {"least_angstrom": 3.36, "mean_angstrom": 3.79}, "Ru–V": {"least_angstrom": 3.3, "mean_angstrom": 3.82}}, "in_the_top_angstrom_of_a_cell_of_the_bare_face": "2 O", "area_angstrom2": 89.1, "film_principal_strains": [0.0154, -0.0038], "angle_as_laid_between_film_shortest_in_plane_bond_and_face_shortest_repeat_degrees": 10.7, "k_mesh": [4, 2, 1], "electron_barrier_with_HSE06_edges_eV": 0.57, "ceramic_HSE06_gap_on_its_mesh_eV": 4.5, "barrier_range_over_the_middle_atoms_eV": 0.16, "barrier_definition": "The bulk's HSE06 conduction edge, lined up on the electrostatic potential at the slab's middle atoms, less the slab's r²SCAN+rVV10 Fermi level. The range is the span of those atoms' line-ups. That span is between single sites of a thin, relaxed slab, and isn't the mean's error. In 173 test designs the innermost atoms alone moved the mean by at most about 0.25 eV.", "bulk_HSE06_and_r2SCAN_edges_seconds_on_16_CPUs": 278, "crystals": ["YVO₄ is indexed in I41/amd, with a = 7.105 Å, c = 6.272 Å, as DFT relaxed it. It started from the Crystallography Open Database's entry 9009764, which PET-MAD relaxed first."], "structure_relaxed_by_PET_MAD": {"cell_angstrom": [[0.0, 7.105, 0.0], [-12.544, 0.0, 0.0], [0.0, 0.0, 29.057]], "elements": ["O", "O", "O", "O", "Y", "Y", "Y", "Y", "V", "V", "O", "O", "V", "V", "O", "O", "O", "O", "O", "O", "O", "O", "O", "O", "O", "O", "O", "O", "Y", "Y", "Y", "Y", "V", "V", "V", "V", "O", "O", "O", "O", "O", "O", "O", "O", "O", "O", "O", "O", "O", "O", "O", "O", "Y", "Y", "Y", "Y", "V", "V", "V", "V", "O", "O", "O", "O", "O", "O", "O", "O", "O", "O", "O", "O", "Ru", "Ru", "Ru", "Ru", "Ru", "Ru", "Ru", "Ru", "Ru", "Ru", "Ru", "Ru", "Ru", "Ru", "Ru", "Ru", "Ru", "Ru", "Ru", "Ru", "Ru", "Ru", "Ru", "Ru", "Ru", "Ru", "Ru", "Ru", "Ru", "Ru", "Ru", "Ru", "Ru", "Ru", "Ru", "Ru", "Ru", "Ru", "Ru", "Ru", "Ru", "Ru", "Ru", "Ru", "Ru", "Ru", "Ru", "Ru", "Ru", "Ru", "Ru", "Ru", "Ru", "Ru", "Ru", "Ru"], "positions_angstrom": [[-1.967, 0.005, 5.5], [-8.239, 0.005, 5.5], [-2.737, 3.553, 5.5], [-9.009, 3.553, 5.5], [-4.665, 3.552, 6.821], [-10.937, 3.552, 6.821], [-6.311, 0.001, 6.82], [-0.039, 0.001, 6.82], [-3.121, 0.001, 6.69], [-9.393, 0.001, 6.69], [-4.264, 5.805, 6.63], [-10.536, 5.805, 6.63], [-1.582, 3.554, 6.689], [-7.854, 3.554, 6.689], [-4.265, 1.301, 6.636], [-10.537, 1.301, 6.636], [-0.437, 2.254, 6.631], [-6.709, 2.254, 6.631], [-0.438, 4.854, 6.63], [-6.71, 4.854, 6.63], [-2.064, 7.101, 8.069], [-8.335, 7.101, 8.069], [-2.638, 3.553, 8.068], [-8.91, 3.553, 8.068], [-5.8, 7.104, 9.008], [-12.072, 7.104, 9.008], [-5.176, 3.552, 9.008], [-11.448, 3.552, 9.008], [-1.568, 0.0, 10.316], [-7.84, 0.0, 10.316], [-3.136, 3.552, 10.316], [-9.408, 3.552, 10.316], [-6.272, 3.552, 10.316], [0.0, 3.552, 10.316], [-4.704, 0.0, 10.316], [-10.976, 0.0, 10.316], [-1.09, 4.863, 10.316], [-7.362, 4.863, 10.316], [-3.614, 5.794, 10.316], [-9.886, 5.794, 10.316], [-1.09, 2.241, 10.316], [-7.362, 2.241, 10.316], [-3.614, 1.311, 10.316], [-9.886, 1.311, 10.316], [-5.174, 3.539, 11.651], [-11.456, 3.566, 11.66], [-5.79, -0.014, 11.66], [-12.075, 0.012, 11.648], [-2.637, 3.593, 12.581], [-8.936, 3.513, 12.614], [-2.066, 7.07, 12.579], [-8.311, 7.135, 12.595], [-4.704, 3.545, 13.841], [-10.982, 3.549, 13.866], [-6.269, 7.095, 13.865], [0.002, 7.114, 13.84], [-3.13, 7.132, 13.904], [-9.427, 7.071, 13.879], [-1.571, 3.531, 13.903], [-7.826, 3.571, 13.903], [-4.283, 1.294, 13.85], [-10.493, 1.312, 13.969], [-0.419, 2.262, 13.846], [-6.761, 2.228, 13.986], [-4.18, 5.777, 14.023], [-10.558, 5.787, 13.81], [-0.521, 4.884, 14.034], [-6.694, 4.855, 13.82], [-1.954, 0.212, 15.136], [-8.333, -0.168, 15.185], [-2.741, 3.356, 15.141], [-8.924, 3.685, 15.221], [-7.137, 8.631, 17.232], [-6.253, 6.102, 17.234], [-5.422, 10.678, 17.234], [-9.899, 9.147, 17.228], [-8.946, 6.64, 17.182], [-8.12, 11.141, 17.18], [-12.516, 9.667, 17.199], [-11.659, 7.12, 17.222], [-10.809, 11.713, 17.233], [-15.269, 10.193, 17.184], [-14.352, 7.592, 17.172], [-13.415, 5.081, 17.213], [-17.096, 8.128, 17.208], [-16.194, 5.593, 17.225], [-8.385, 9.657, 19.277], [-7.497, 7.106, 19.274], [-6.614, 11.668, 19.277], [-11.082, 10.152, 19.277], [-10.174, 7.612, 19.265], [-9.271, 5.091, 19.258], [-13.771, 10.652, 19.257], [-12.879, 8.124, 19.261], [-11.977, 5.588, 19.279], [-16.45, 11.162, 19.271], [-15.544, 8.633, 19.244], [-14.658, 6.101, 19.262], [-5.699, 9.137, 19.287], [-17.347, 6.601, 19.282], [-7.188, 8.639, 21.429], [-6.293, 6.101, 21.429], [-5.397, 10.669, 21.429], [-9.876, 9.146, 21.429], [-8.98, 6.609, 21.429], [-8.084, 11.176, 21.429], [-12.564, 9.654, 21.429], [-11.668, 7.116, 21.429], [-10.772, 11.684, 21.429], [-15.252, 10.161, 21.429], [-14.356, 7.624, 21.429], [-13.46, 5.086, 21.429], [-17.044, 8.131, 21.429], [-16.148, 5.594, 21.429], [-8.383, 9.654, 23.557], [-7.487, 7.116, 23.557], [-6.591, 11.684, 23.557], [-11.071, 10.161, 23.557], [-10.175, 7.624, 23.557], [-9.279, 5.086, 23.557], [-13.759, 10.669, 23.557], [-12.863, 8.131, 23.557], [-11.967, 5.594, 23.557], [-16.447, 11.176, 23.557], [-15.551, 8.639, 23.557], [-14.655, 6.101, 23.557], [-5.695, 9.146, 23.557], [-17.343, 6.609, 23.557]]}, "structure_relaxed_by_DFT": {"cell_angstrom": [[0.0, 7.105, 0.0], [-12.544, 0.0, 0.0], [0.0, 0.0, 29.057]], "elements": ["O", "O", "O", "O", "Y", "Y", "Y", "Y", "V", "V", "O", "O", "V", "V", "O", "O", "O", "O", "O", "O", "O", "O", "O", "O", "O", "O", "O", "O", "Y", "Y", "Y", "Y", "V", "V", "V", "V", "O", "O", "O", "O", "O", "O", "O", "O", "O", "O", "O", "O", "O", "O", "O", "O", "Y", "Y", "Y", "Y", "V", "V", "V", "V", "O", "O", "O", "O", "O", "O", "O", "O", "O", "O", "O", "O", "Ru", "Ru", "Ru", "Ru", "Ru", "Ru", "Ru", "Ru", "Ru", "Ru", "Ru", "Ru", "Ru", "Ru", "Ru", "Ru", "Ru", "Ru", "Ru", "Ru", "Ru", "Ru", "Ru", "Ru", "Ru", "Ru", "Ru", "Ru", "Ru", "Ru", "Ru", "Ru", "Ru", "Ru", "Ru", "Ru", "Ru", "Ru", "Ru", "Ru", "Ru", "Ru", "Ru", "Ru", "Ru", "Ru", "Ru", "Ru", "Ru", "Ru", "Ru", "Ru", "Ru", "Ru", "Ru", "Ru"], "positions_angstrom": [[-1.967, 0.005, 5.5], [-8.239, 0.005, 5.5], [-2.737, 3.553, 5.5], [-9.009, 3.553, 5.5], [-4.665, 3.552, 6.821], [-10.937, 3.552, 6.821], [-6.311, 0.001, 6.82], [-0.039, 0.001, 6.82], [-3.121, 0.001, 6.69], [-9.393, 0.001, 6.69], [-4.264, 5.805, 6.63], [-10.536, 5.805, 6.63], [-1.582, 3.554, 6.689], [-7.854, 3.554, 6.689], [-4.265, 1.301, 6.636], [-10.537, 1.301, 6.636], [-0.437, 2.254, 6.631], [-6.709, 2.254, 6.631], [-0.438, 4.854, 6.63], [-6.71, 4.854, 6.63], [-2.064, 7.101, 8.069], [-8.335, 7.101, 8.069], [-2.638, 3.553, 8.068], [-8.91, 3.553, 8.068], [-5.8, 7.104, 9.008], [-12.072, 7.104, 9.008], [-5.176, 3.552, 9.008], [-11.448, 3.552, 9.008], [-1.568, 0.0, 10.316], [-7.84, 0.0, 10.316], [-3.136, 3.552, 10.316], [-9.408, 3.552, 10.316], [-6.272, 3.552, 10.316], [0.0, 3.552, 10.316], [-4.704, 0.0, 10.316], [-10.976, 0.0, 10.316], [-1.09, 4.863, 10.316], [-7.362, 4.863, 10.316], [-3.614, 5.794, 10.316], [-9.886, 5.794, 10.316], [-1.09, 2.241, 10.316], [-7.362, 2.241, 10.316], [-3.614, 1.311, 10.316], [-9.886, 1.311, 10.316], [-5.191, 3.54, 11.638], [-11.46, 3.566, 11.636], [-5.783, -0.012, 11.638], [-12.059, 0.01, 11.634], [-2.668, 3.574, 12.544], [-8.947, 3.535, 12.58], [-2.034, 7.095, 12.536], [-8.294, 7.118, 12.559], [-4.715, 3.534, 13.88], [-10.986, 3.558, 13.864], [-6.264, 7.09, 13.872], [0.007, 7.125, 13.872], [-3.127, 7.131, 13.848], [-9.418, 7.076, 13.846], [-1.574, 3.533, 13.853], [-7.837, 3.569, 13.881], [-4.287, 1.294, 13.826], [-10.475, 1.321, 13.917], [-0.417, 2.265, 13.817], [-6.785, 2.218, 13.94], [-4.17, 5.772, 13.965], [-10.548, 5.788, 13.783], [-0.53, 4.891, 13.981], [-6.705, 4.856, 13.805], [-1.976, 0.182, 15.109], [-8.312, -0.123, 15.163], [-2.719, 3.38, 15.119], [-8.964, 3.649, 15.198], [-7.13, 8.619, 17.161], [-6.248, 6.097, 17.176], [-5.426, 10.681, 17.165], [-9.9, 9.149, 17.173], [-8.959, 6.629, 17.139], [-8.113, 11.133, 17.136], [-12.505, 9.651, 17.144], [-11.668, 7.117, 17.158], [-10.806, 11.717, 17.168], [-15.268, 10.184, 17.142], [-14.352, 7.583, 17.127], [-13.405, 5.071, 17.154], [-17.097, 8.142, 17.148], [-16.2, 5.587, 17.168], [-8.378, 9.639, 19.213], [-7.494, 7.102, 19.209], [-6.605, 11.664, 19.217], [-11.084, 10.154, 19.184], [-10.191, 7.612, 19.188], [-9.282, 5.079, 19.207], [-13.765, 10.651, 19.196], [-12.869, 8.116, 19.201], [-11.976, 5.585, 19.192], [-16.47, 11.163, 19.19], [-15.552, 8.623, 19.194], [-14.654, 6.085, 19.2], [-5.702, 9.134, 19.194], [-17.353, 6.6, 19.184], [-7.192, 8.64, 21.312], [-6.296, 6.103, 21.312], [-5.4, 10.67, 21.312], [-9.88, 9.148, 21.312], [-8.984, 6.61, 21.312], [-8.088, 11.178, 21.312], [-12.568, 9.655, 21.312], [-11.672, 7.118, 21.312], [-10.776, 11.685, 21.312], [-15.256, 10.163, 21.312], [-14.36, 7.625, 21.312], [-13.464, 5.088, 21.312], [-17.048, 8.133, 21.312], [-16.152, 5.596, 21.312], [-8.387, 9.655, 23.44], [-7.491, 7.118, 23.44], [-6.595, 11.685, 23.44], [-11.075, 10.163, 23.44], [-10.179, 7.625, 23.44], [-9.283, 5.088, 23.44], [-13.762, 10.67, 23.44], [-12.866, 8.133, 23.44], [-11.97, 5.595, 23.44], [-16.45, 11.178, 23.44], [-15.554, 8.64, 23.44], [-14.658, 6.103, 23.44], [-5.699, 9.148, 23.44], [-17.346, 6.61, 23.44]]}, "run_times": ["search of a film's placings with PET-MAD (128 atoms): 108 s on 16 vCPUs (Intel Xeon).", "r²SCAN+rVV10 relaxation of a slab, 5 runs (56 to 128 atoms): 38 to 334 s each on 16 vCPUs (AMD EPYC, Intel Xeon).", "r²SCAN+rVV10 levels of a slab (128 atoms): 103 s on 16 vCPUs (AMD EPYC)."]}